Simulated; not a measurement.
{"formula": "In2GeTe", "space_group": "I-42d", "property": "surface energy and band edges", "of": {"face": "(1 0 1)", "terminations": ["Te, with In at 0.71 Å beneath it as cut", "In, with Ge at 0.46 Å beneath it as cut"]}, "method": {"name": "r²SCAN+rVV10 on a slab", "program": "dft"}, "notes": ["The cut breaks 6.6 In–Te (2.93 Å) and 2.2 In–Ge (2.60 Å) bonds per nm², for the two new faces together.", "The slab's two sides differ, so its energy and stress are their means, and any pair of numbers is in the order of the terminations.", "The slab is bare and stoichiometric. A learned potential (PET-OMat) chose its cut.", "The values leave out spin–orbit coupling.", "The remaining notes are on the crystal's structure and ground state.", "The ground state's two gaps alone don't show whether spin–orbit coupling has inverted the bands.", "With spin–orbit coupling a gap in r²SCAN+rVV10 is usually too narrow, unless the bands are inverted, so it needn't be nearer the real one than the gap without."], "caution": "Some of these results are doubtful; see the notes after them.", "structure": {"cell": {"a": 6.358, "c": 12.747}, "sites": [["In", "8d", 0.206, 0.25, 0.125], ["Ge", "4a", 0, 0, 0], ["Te", "4b", 0, 0, 0.5]], "relaxed_in": "r²SCAN+rVV10", "starting_structure": "a calculated one from the Alexandria database", "slab": {"atoms": 32, "thickness_A": 22.8, "surface_cell": {"a": 6.36, "b": 7.8, "gamma": 114.1}}}, "values": {"mean_surface_energy_J_per_m2": null, "ionisation_energy_eV": null, "electron_affinity_eV": null}, "ground_state": {"method": "r²SCAN+rVV10", "program": "dft", "energy_above_hull_meV_per_atom": 6, "magnetic_order": "none"}, "notes_on_the_results": {"notes": ["As cut, the slab seems to have an electric field inside, from a polar cut or from charge that passes between its sides, and it wasn't relaxed. Another termination of this face needn't have one. Such a field tilts a slab's levels, and makes its energy depend on its thickness. So its figures are unreliable, and none is given as a value.", "The remaining notes are on the crystal's structure and ground state.", "In r²SCAN+rVV10, a gap as narrow as this crystal's is often half the real one, or less."], "on_the_method": {"known_error": "None applies, since it gives no value."}}, "run_times": {"this_property": ["The learned potential PET-OMat, first guess at the structure, which DFT may not use (8 atoms): 14 s on 4 vCPUs (AMD EPYC).", "The learned potential PET-OMat, screening and relaxations of candidate slabs, 3 runs (at most 128 atoms): from 57 s (1 face) to 3.4 min (13 faces) on 16 vCPUs, summing to 5.6 min.", "r²SCAN+rVV10 relaxation in a fixed cell (24 atoms, 9 k-points, cell with vacuum, 6 steps): 2.2 min on 4 vCPUs (Intel Xeon 6975P-C).", "r²SCAN+rVV10 relaxation in a fixed cell, 8 runs (cell with vacuum): from 25 s (16 atoms, 16 k-points, 6 steps) to 8.3 min (64 atoms, 20 k-points, 6 steps) on 16 vCPUs, summing to 25 min.", "r²SCAN+rVV10 single point, 17 runs: from 16 s (16 atoms, 25 k-points, cell with vacuum) to 6.4 min (48 atoms, 35 k-points, cell with vacuum) on 16 vCPUs, summing to 34 min.", "r²SCAN+rVV10 single point, 6 runs: from 12 s (8 atoms, 128 k-points) to 84 s (8 atoms, 756 k-points) on 4 vCPUs, summing to 3.8 min.", "r²SCAN+rVV10 single point with band energies, 3 runs (cell with vacuum): from 60 s (24 atoms, 25 k-points, bands at 16 k-points) to 3.4 min (64 atoms, 10 k-points, bands at 14 k-points) on 16 vCPUs (AMD EPYC), summing to 6.5 min.", "r²SCAN+rVV10 single point with band energies (8 atoms, 75 k-points, bands at 1 k-point): 14 s on 4 vCPUs (AMD EPYC).", "HSE06 single point with band energies, 2 runs (8 atoms, 75 k-points): 37 s (bands at 1 k-point) and 39 s (bands at 3 k-points) on 16 vCPUs.", "HSE06 single point, 2 runs (9 k-points, cell with vacuum): 5.7 min (16 atoms) and 12 min (24 atoms) on 16 vCPUs (AMD EPYC).", "HSE06 single point, 2 runs (48 atoms, 6 k-points, cell with vacuum): 48 min to 2.6 h each on 32 vCPUs (AMD EPYC).", "Together these used 133 vCPU-hours.", "These runs were for 5 cuts of its faces together."]}}